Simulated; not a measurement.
{"formula": "Pr2ZrS5", "space_group": "Pnma", "property": "elastic stiffness", "method": {"name": "r²SCAN, from the stresses under strains of about 1% with the atoms relaxed, at 0 K", "program": "our DFT code", "known_error": "In our tests of r²SCAN on semiconductors and insulators without moments, the bulk modulus was typically 6% from the measured one (167 crystals), and the shear modulus 4%, mostly too high (57)."}, "notes": ["The constants are the independent ones, in Voigt's notation, with x along a and y in the plane of a and b.", "The first three moduli are a polycrystal's, as Hill's means of Reuss's and Voigt's bounds, and they give the sound speeds and the Debye temperature. The hydrostatic bulk modulus is a single crystal's, in the limit of zero pressure. The minimum conductivity is Cahill's estimate of what vibrations alone would carry in the same solid fully disordered, at high temperature, and isn't the crystal's.", "An elastically stable crystal can still have unstable vibrations.", "With 4f held in the core, any softening from those electrons' order or their response to a strain is left out. In our tests on 19 such crystals of trivalent lanthanides, eight of them elements, the bulk modulus was typically 4% from the measured one.", "The remaining notes are on the crystal's structure and ground state.", "Pr is calculated as trivalent, with its 4f electrons held in the core, so their moment and levels are left out. Its PAW file is pslibrary's, regenerated with an added f projector that was set by agreement with VASP.", "The gap in r²SCAN is typically 20 to 30% too narrow, by our tests."], "values": {"bulk_modulus_GPa": 82.4, "shear_modulus_GPa": 42.4, "young_modulus_GPa": 109, "poisson_ratio": 0.28, "elastically_stable": true, "elastic_constants_GPa": {"C11": 108, "C12": 72.5, "C13": 40.4, "C22": 165, "C23": 67.4, "C33": 137, "C44": 56.0, "C55": 34.8, "C66": 52.3}, "density_g_per_cm3": 5.05, "hydrostatic_bulk_modulus_GPa": 79.2, "bulk_modulus_bounds_GPa": [79.2, 85.5], "shear_modulus_bounds_GPa": [41.0, 43.9], "universal_anisotropy_index": 0.43, "bulk_over_shear_modulus": 1.94, "young_moduli_along_x_y_z_GPa": [75.0, 103, 108], "linear_compressibilities_along_x_y_z_per_TPa": [6.69, 1.18, 4.76], "longitudinal_sound_speed_km_per_s": 5.25, "transverse_sound_speed_km_per_s": 2.9, "mean_sound_speed_km_per_s": 3.23, "debye_temperature_K": 344, "minimum_lattice_thermal_conductivity_W_per_m_K": 0.78}, "structure": {"cell": {"a": 11.704, "b": 8.072, "c": 7.43}, "sites": [["Pr", "8d", 0.1754, 0.0007, 0.0382], ["Zr", "4c", 0.4919, 0.25, 0.0742], ["S", "4c", 0.2058, 0.25, 0.3248], ["S", "4c", 0.3153, 0.25, 0.8457], ["S", "4c", 0.4955, 0.25, 0.4424], ["S", "8d", 0.0836, 0.0348, 0.6661]], "relaxed_in": "r²SCAN", "starting_structure": "a calculated one from the Materials Project"}, "ground_state": {"method": "r²SCAN", "program": "our DFT code", "energy_above_hull_meV_per_atom": 0, "magnetic_order_without_4f_moments": "none"}, "run_times": {"this_property": ["Our DFT code, r²SCAN relaxation in a fixed cell for the elastic constants, 7 runs (32 atoms, 36 k-points): from 29 s (3 steps) to 1.8 min (5 steps) on 16 vCPUs (Intel Xeon), summing to 6.5 min."]}}